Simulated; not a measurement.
{"title": "HF breaking the Si–O back bond of (*O)₂(*SiH)SiF, with H₂O as the proton's relay, on Si(100)-(2×1), with one H on each dimer atom", "sort": "cleavage of a back bond", "process": "chemical etching, by neutral molecules or atoms in a vacuum, with no ions, light or solvent", "equation": "(*O)₂(*SiH)SiF + HF(g) + H₂O(g) → (*O)(*SiH)SiF₂ + *OH + H₂O(g)", "notation": "A star marks an atom that is bound to the rest of the solid, a dot a dangling bond, and (g) one molecule or atom in the gas.", "surface": "Si(100)-(2×1), with one H on each dimer atom. An O atom was put into each of two of the reacting atom's bonds to the solid. On the reacting Si atom, F took the place of H.", "molecules": ["HF, hydrogen fluoride", "H₂O, water"], "series": [{"series": "A molecule breaks one of a surface atom's bonds (the etchant: HF; the surface: Si(100)-(2×1), with one H on each dimer atom; the site: 1; the bond: to *O (a back bond); the atom's end groups: F; the atom's bonds to the solid: 3; the O atoms in its back bonds: 2)", "what_changes": "the proton's relay", "here": "H₂O"}, {"series": "A molecule breaks one of a surface atom's bonds (the etchant: HF; the proton's relay: H₂O; the surface: Si(100)-(2×1), with one H on each dimer atom; the site: 1; the atom's end groups: F; the atom's bonds to the solid: 3; the O atoms in its back bonds: 2; the kind of bond: one to the solid)", "what_changes": "the bond", "here": "to *O (a back bond)"}, {"series": "A molecule breaks one of a surface atom's bonds (the etchant: HF; the proton's relay: H₂O; the surface: Si(100)-(2×1), with one H on each dimer atom; the site: 1; the bond: to *O (a back bond); the atom's end groups: F; the atom's bonds to the solid: 3)", "what_changes": "the O atoms in its back bonds", "here": "2"}], "method": {"slab": "The slab was cut from the bulk crystal, with 7 atomic layers and an H-capped back. The lowest 2 layers and their H are held. For this record DFT relaxed all but the 32 held atoms of the slab's 82 (Si₅₆H₂₃O₂F), in a periodic cell of 10.87 by 10.87 Å at 90° (1.18 nm²) that is 25 Å high. The cell's sides and the held atoms' places were set beforehand, with our DFT code, another plane-wave PAW code.", "dft": "Plane-wave PAW DFT in VASP 6.6.1, with a cutoff of 500 eV, a 2×2 mesh of k-points shifted from Γ by 0.5 and 0.5 of a step, Gaussian smearing of 0.01 eV and a dipole correction. Each gas is one molecule in a box, at the same cutoff. The PAW datasets are VASP's F_GW_new, H_GW, O_GW_new and Si, whose projectors are applied in real space on slabs. Structures were converged on r²SCAN+rVV10's own forces, to 0.03 eV/Å unless a doubt says otherwise, by our optimiser, in which a learned potential only chooses the next point. Each energy is then a single point from a fresh start, with its total moment held at a whole number. Where a closed shell on a slab had orbitals that polarise easily, or a narrow gap, a start with opposed moments was tried too, and a triplet if that won, if the gap was narrow or, in r²SCAN+rVV10, if one atom had filled and empty levels close together. A molecule with a small gap was tried at other total moments. Other methods began from r²SCAN+rVV10's moments, and on a slab kept an open shell's total. The lowest state is given, and that search can miss a lower one. The values in HSE06-D3(BJ), rev-vdW-DF2 and RPBE are such single points on r²SCAN+rVV10's structures, and not those methods' own minima or saddles. RPBE has no dispersion term, so can put a state that dispersion binds, as it does a large adsorbed molecule, far too high. Short launches in RPBE start each run, seed its spins, and print the charges of r²SCAN+rVV10's orbitals, which they then hold still. Their energies and forces, of which VASP can warn, aren't used. HSE06's exact exchange is on VASP's coarser grid (PRECFOCK = Fast), which by an estimate puts about 1% of such cases off by 0.02 to 0.05 eV, or over 10% of a small value.", "search": "Paths were searched with the potential PET-MAD (PET-MAD-S 1.6, learned from r²SCAN without spin), with D3(BJ) added. From 2 choices of reacting atoms it relaxed 179 poses with the bonds half made, tried to climb from 27 of them to saddles, and drove the bonds from 16 other starts, and found 12 paths, repeats included. 3 of the lowest paths were then tried in DFT. The record gives one that runs downhill from the gas if there is one, and otherwise the lowest, preferring those without side reactions. Each saddle has a negative curvature in DFT, and was followed down on both sides. A lower path, or another reaction altogether, may exist. Any barrier between the gas and the path's start wasn't searched for in DFT. Beside those counts, a second search from 40 new starts, with another learned potential, offered DFT one further path. The lowest product was also sought by a second search, from new starts. Adsorbed forms were then sought again, by 236 relaxations on PET-MAD, this time also keeping those in which a proton passes to a base. DFT relaxed none of the new forms.", "clusters": "A value “on a cluster” is the slab's in HSE06-D3(BJ), plus the named method's less HSE06-D3(BJ)'s on H10F2O3Si3, which is cut from each structure around the reacting atoms, with H on its 6 cut bonds. A gas is its own cluster. Those runs are PySCF's, all-electron and scalar-relativistic (X2C), with density fitting and no counterpoise correction. The functionals are in x2c-TZVPPall with added diffuse functions, and the VV10 and rVV10 terms are evaluated on densities that were converged without them. CCSD(T) is on restricted Hartree–Fock orbitals in x2c-TZVPPall, with a frozen core, and without the empty natural orbitals that MP2 and HSE06 hardly fill. MP2 adds those orbitals and the step to x2c-QZVPPall with diffuse functions, without extrapolating. Whatever the cluster leaves out, such as most of a molecule's binding by dispersion, stays the hybrid's. As a test of the cut, the change from r²SCAN+rVV10 to HSE06-D3(BJ) in the barrier differs by 0.01 eV between cluster and slab, or 1% of that value. In six steps of deposition, ωB97M-V's values on a cluster lay a mean 0.07 eV (6%) from its values on the whole slab in our DFT code, mostly binding more, and 0.19 eV (25%) for one adsorption.", "zero_point_terms": "They are harmonic, from the vibrations of 12 atoms at and around the reacting bonds, with all the others held. DFT's are from central differences of 0.03 Å, which soften the turning of an X–H, so that a free H₂'s or HF's reads up to about 200i cm⁻¹. "}, "known_errors": ["Where 17 saddles from the same search were set against experiments, mostly for small molecules on silicon and metals, r²SCAN+rVV10's energy from the gas was off by 0.38 eV on average (70% of their mean size), and too low in 16. Against seven measured activation energies of eliminations from silanes, halodisilanes and germanes in the gas, r²SCAN+rVV10 with zero-point terms was off by 0.18 eV on average (8%), and missed our mark on the changes between like reactions (0.28 eV off, or about 100% of their mean size). On those molecules ωB97M-V (7%) and CCSD(T) (5%) met our marks. The highest step of one atom's removal didn't predict the measured activation energies of eight whole etches of Si and SiO₂, and missed our mark. Three of those, all by halogens or their atoms, had a stage for which no path to a stable product was found, and the other five were off by 0.8 eV on average (about 80%). These checks, and any counts of repeated searches, are from calculations in our DFT code, another code. The quickest 26 of 28 steps that were searched afresh in both codes had the same sort of outcome, though in one a search found only a part of the path. Their r²SCAN+rVV10 barriers and other energies differed by a mean 0.018 eV (under 2%), and by at most 0.05 eV but for two reaction energies (0.13 and 0.28 eV), whose searches probably found different products. The other 2 weren't compared.", "In a random 44 steps with a whole barrier, a harder search from another seed moved that by a mean 0.04 eV (3%), and lowered no highest saddle by over 0.05 eV, but in two it found only a barrier 0.3 or 0.5 eV (5 or 48%) higher. Of eight with a partial or stray path, it lowered one by 1.05 eV (75% of those barriers' mean). Of 11 with no barrier, it gave a saddle in one. ", "Energies are electronic ones, extrapolated to no smearing, with no zero-point, thermal or entropy terms and no spin–orbit coupling. They hold for this slab and coverage, and the slab's size wasn't varied for this case.", "A lower adsorbed form may still lie nearby. "], "doubts": ["This is the flat monohydride, whereas a wafer that was last cleaned in HF is rougher and richer in H."], "reacting_bonds": {"mechanism_searched": "The reacting Si atom gains F, and the O atom from which it parts gains H. The proton goes by way of H₂O, which takes it and gives up one of its own.", "site_and_mechanism": "by a relay", "bonds_to_form": ["Si49–F83", "O85–H84", "O80–H86"], "bonds_to_break": ["F83–H84", "O85–H86", "Si49–O80"]}, "outcome": "Two saddles were found on the path.", "values": [{"quantity": "barrier", "definition": "The energy of saddle 1 less that of the adsorbed complex. It's the path's largest rise from a minimum to a later saddle. The path itself starts 0.07 eV above the latter, and no barrier between those two was calculated.", "eV": {"r²SCAN+rVV10": 0.7, "CCSD(T) on a cluster": 0.9, "HSE06-D3(BJ)": 0.82, "rev-vdW-DF2": 0.69, "RPBE": 0.84, "ωB97M-V on a cluster": 0.77}, "agreement": "The slab's 3 methods with dispersion span 0.13 eV, or 19% of r²SCAN+rVV10's value.", "zero_point_term_to_add_eV": {"r²SCAN+rVV10": -0.03}}, {"quantity": "saddle's energy from the gas", "definition": "The energy of saddle 1 less that of the reactants apart. It's negative where the saddle lies below the gas's level.", "eV": {"r²SCAN+rVV10": -0.21, "CCSD(T) on a cluster": 0.18, "HSE06-D3(BJ)": 0.02, "rev-vdW-DF2": -0.14, "RPBE": 0.66, "ωB97M-V on a cluster": 0.0}, "agreement": "The slab's 3 methods with dispersion lie on both sides of zero, and span 0.23 eV, or 110% of r²SCAN+rVV10's value. RPBE, without dispersion, has the opposite sign to r²SCAN+rVV10. CCSD(T) on a cluster has the opposite sign to r²SCAN+rVV10.", "zero_point_term_to_add_eV": {"r²SCAN+rVV10": 0.14}}, {"quantity": "reverse barrier", "definition": "The energy of saddle 1 less that of the path's end. It's the largest such rise on the way back from the path's end.", "eV": {"r²SCAN+rVV10": 0.74, "CCSD(T) on a cluster": 0.87, "HSE06-D3(BJ)": 0.74, "rev-vdW-DF2": 0.73, "RPBE": 0.81, "ωB97M-V on a cluster": 0.77}, "agreement": "The slab's 3 methods with dispersion span 0.01 eV, or 1% of r²SCAN+rVV10's value.", "zero_point_term_to_add_eV": {"r²SCAN+rVV10": -0.05}}, {"quantity": "adsorption energy", "definition": "The energy of the adsorbed complex less that of the reactants apart. It's negative where the gas binds, before it reacts. Only places near the reacting sites were searched.", "eV": {"r²SCAN+rVV10": -0.91, "CCSD(T) on a cluster": -0.71, "HSE06-D3(BJ)": -0.8, "rev-vdW-DF2": -0.83, "RPBE": -0.18, "ωB97M-V on a cluster": -0.77}, "agreement": "The slab's 3 methods with dispersion agree on the sign, and span 0.11 eV, or 12% of r²SCAN+rVV10's value. RPBE, without dispersion, has the same sign as r²SCAN+rVV10.", "zero_point_term_to_add_eV": {"r²SCAN+rVV10": 0.16}}, {"quantity": "reaction energy", "definition": "The energy of the products apart less that of the reactants apart. It's negative where the step releases energy. The surface after was relaxed from this path's end, and may not be in its lowest form.", "eV": {"r²SCAN+rVV10": -0.62, "CCSD(T) on a cluster": -0.41, "HSE06-D3(BJ)": -0.43, "rev-vdW-DF2": -0.58, "RPBE": -0.25, "ωB97M-V on a cluster": -0.48}, "agreement": "The slab's 3 methods with dispersion agree on the sign, and span 0.19 eV, or 31% of r²SCAN+rVV10's value. RPBE, without dispersion, has the same sign as r²SCAN+rVV10.", "zero_point_term_to_add_eV": {"r²SCAN+rVV10": 0.1}}, {"quantity": "reaction energy before anything leaves", "definition": "The energy of the path's end less that of the reactants apart.", "eV": {"r²SCAN+rVV10": -0.95, "CCSD(T) on a cluster": -0.69, "HSE06-D3(BJ)": -0.72, "rev-vdW-DF2": -0.87, "RPBE": -0.15, "ωB97M-V on a cluster": -0.77}, "agreement": "The slab's 3 methods with dispersion agree on the sign, and span 0.23 eV, or 24% of r²SCAN+rVV10's value. RPBE, without dispersion, has the same sign as r²SCAN+rVV10.", "zero_point_term_to_add_eV": {"r²SCAN+rVV10": 0.18}}, {"quantity": "desorption energy of what leaves", "definition": "The energy of the products apart less that of the path's end. It includes the surface's relaxation afterwards, and no barrier to it was searched for.", "eV": {"r²SCAN+rVV10": 0.33, "CCSD(T) on a cluster": 0.28, "HSE06-D3(BJ)": 0.29, "rev-vdW-DF2": 0.29, "RPBE": -0.1, "ωB97M-V on a cluster": 0.29}, "agreement": "The slab's 3 methods with dispersion agree on the sign, and span 0.04 eV, or 12% of r²SCAN+rVV10's value. RPBE, without dispersion, has the opposite sign to r²SCAN+rVV10.", "zero_point_term_to_add_eV": {"r²SCAN+rVV10": -0.08}}], "rate_constants": {"about": "log₁₀ of rates in s⁻¹ over one saddle at one site, by harmonic transition-state theory. Each takes its method's energies, and r²SCAN+rVV10's quantum vibrations of the atoms that the zero-point terms cover, with those under 50 cm⁻¹ raised to that. The spread is that of the methods with dispersion. It isn't the whole error, since tunnelling, other paths, anharmonic motion and the other atoms' entropy are left out. None is given where a barrier is too low for the theory, or from a molecule that the method binds by under 3kT. They haven't been checked against measurements, and aren't rates of growth or etching.", "tables": [{"of": "From the adsorbed complex over saddle 1. The molecule can desorb instead, so this doesn't rank gases by how readily they react.", "rates": [{"celsius": 25, "log10_per_second": {"r²SCAN+rVV10": 0.3, "CCSD(T) on a cluster": -3.0, "HSE06-D3(BJ)": -1.7, "rev-vdW-DF2": 0.5, "RPBE": null, "ωB97M-V on a cluster": -0.9}, "spread_in_decades": 3.5}, {"celsius": 250, "log10_per_second": {"r²SCAN+rVV10": 5.0, "CCSD(T) on a cluster": 3.1, "HSE06-D3(BJ)": 3.9, "rev-vdW-DF2": 5.2, "RPBE": null, "ωB97M-V on a cluster": 4.4}, "spread_in_decades": 2.1}, {"celsius": 600, "log10_per_second": {"r²SCAN+rVV10": 7.5, "CCSD(T) on a cluster": 6.4, "HSE06-D3(BJ)": 6.8, "rev-vdW-DF2": 7.6, "RPBE": null, "ωB97M-V on a cluster": 7.1}, "spread_in_decades": 1.2}]}, {"of": "Backwards from the path's end over saddle 1. The molecule can desorb instead, so this doesn't rank gases by how readily they react.", "rates": [{"celsius": 25, "log10_per_second": {"r²SCAN+rVV10": 0.3, "CCSD(T) on a cluster": -2.0, "HSE06-D3(BJ)": 0.3, "rev-vdW-DF2": 0.4, "RPBE": null, "ωB97M-V on a cluster": -0.2}, "spread_in_decades": 2.4}, {"celsius": 250, "log10_per_second": {"r²SCAN+rVV10": 5.2, "CCSD(T) on a cluster": 3.9, "HSE06-D3(BJ)": 5.2, "rev-vdW-DF2": 5.3, "RPBE": null, "ωB97M-V on a cluster": 4.9}, "spread_in_decades": 1.4}, {"celsius": 600, "log10_per_second": {"r²SCAN+rVV10": 7.8, "CCSD(T) on a cluster": null, "HSE06-D3(BJ)": null, "rev-vdW-DF2": null, "RPBE": null, "ωB97M-V on a cluster": null}}]}]}, "notes": ["Where two minima follow each other on the path, the saddle between them wasn't located. They can differ in conformation or in bonding.", "O85–H86 parted between intermediate 1 and intermediate 2, along a rough scan that rose by 0.01 eV at most and stayed below the highest saddle.", "A separate search over sites and conformers found no product of this equation alone that lies more than 0.05 eV below this path's."], "states": {"about": "All of these are r²SCAN+rVV10's, unless a key names another method. An atom's number is its place in the cell, and a bonded neighbour is any atom within about 1.3 times the sum of the covalent radii, which at a saddle can be a mere contact. Energies count from the surface before the step, with any arriving gas far away. An imaginary wavenumber is from DFT's curvature along a direction that the optimiser's model gave, so its size is roughly a lower limit. Stiff vibrations are the harmonic ones above 1300 cm⁻¹, of the atoms around the reacting bonds alone. A slab's gap and edges are those of the whole thin slab at its k-points, surface states and underside included, so they aren't the material's own. Those points omit Γ, so they can overstate even the slab's gap, and serve only to compare states. Where a molecule has no bound empty level, its LUMO is a state of its box. The dipole is the whole cell's, and is positive where its positive end is on top. Bader's charges are left out where their basins were doubtful, and on a slab with covalent bonds between like atoms, where their signs can mislead. Hirshfeld's are on another scale, and are usually several times smaller. ", "in_order": [{"state": "the surface before the step", "is": "a minimum", "lengths_Å": {"Si49–O80": 1.61}, "stiff_vibrations_per_cm": [2162], "bonded_neighbours_Å": {"Si49": "F82 1.59, O80 1.61, O81 1.61, Si52 2.38", "O80": "Si49 1.61, Si48 1.65"}, "hirshfeld_charges_e": {"Si49": 0.45, "O80": -0.3}, "gap_eV": {"r²SCAN+rVV10": 1.78, "HSE06-D3(BJ)": 2.24}, "band_edges_from_the_vacuum_eV": {"r²SCAN+rVV10": {"highest_filled": -5.54, "lowest_empty": -3.76}, "HSE06-D3(BJ)": {"highest_filled": -5.83, "lowest_empty": -3.59}}, "dipole_e_Å": -0.19, "angles_deg": {"Si49–O80–Si48": 138}}, {"state": "the first arriving gas", "is": "a molecule of HF", "lengths_Å": {"F83–H84": 0.92}, "stiff_vibrations_per_cm": [4055], "bonded_neighbours_Å": {"F83": "H84 0.92", "H84": "F83 0.92"}, "hirshfeld_charges_e": {"F83": -0.22, "H84": 0.22}, "homo_lumo_gap_eV": {"r²SCAN+rVV10": 9.72, "HSE06-D3(BJ)": 10.73}}, {"state": "the second arriving gas", "is": "a molecule of H₂O", "lengths_Å": {"O85–H86": 0.96}, "stiff_vibrations_per_cm": [1629, 3778, 3882], "bonded_neighbours_Å": {"O85": "H86 0.96, H87 0.96", "H86": "O85 0.96"}, "hirshfeld_charges_e": {"O85": -0.31, "H86": 0.15}, "homo_lumo_gap_eV": {"r²SCAN+rVV10": 7.19, "HSE06-D3(BJ)": 7.95}}, {"state": "the adsorbed complex", "is": "a minimum off the path, the lowest that was found with the gas whole, which may lie at another site", "energy_eV": -0.91, "lengths_Å": {"O85–H84": 1.53, "F83–H84": 0.97, "O85–H86": 0.97, "H86–F82": 1.88, "F83–Si46": 3.03}, "stiff_vibrations_per_cm": [1627, 2163, 3018, 3674, 3802], "bonded_neighbours_Å": {"Si46": "Si51 2.34, Si54 2.35, Si35 2.35, Si34 2.37", "F82": "Si49 1.61", "F83": "H84 0.97", "H84": "F83 0.97", "O85": "H87 0.96, H86 0.97", "H86": "O85 0.97"}, "hirshfeld_charges_e": {"Si46": 0.01, "F82": -0.17, "F83": -0.2, "H84": 0.12, "O85": -0.21, "H86": 0.14}, "gap_eV": {"r²SCAN+rVV10": 1.79, "HSE06-D3(BJ)": 2.25}, "dipole_e_Å": -0.03}, {"state": "the path's start", "is": "a minimum", "energy_eV": -0.84, "lengths_Å": {"Si49–F83": 3.78, "O85–H84": 1.61, "O80–H86": 1.93, "F83–H84": 0.96, "O85–H86": 0.97, "Si49–O80": 1.63}}, {"state": "saddle 1", "is": "a saddle", "energy_eV": -0.21, "lengths_Å": {"Si49–F83": 1.96, "O85–H84": 1.31, "O80–H86": 2.49, "F83–H84": 1.06, "O85–H86": 0.97, "Si49–O80": 1.67}, "angles_deg": {"H84–F83–Si49": 117, "O80–Si49–F83": 81, "F83–H84–O85": 174, "H86–O85–H84": 106, "O85–H86–O80": 103, "Si49–O80–H86": 125}, "stiff_vibrations_per_cm": [1402, 1612, 1846, 2142, 3575, 3701], "bonded_neighbours_Å": {"Si49": "F82 1.63, F83 1.96, O81 1.63, O80 1.67, Si52 2.43", "O80": "Si49 1.67, Si48 1.67", "F83": "H84 1.06, Si49 1.96", "H84": "F83 1.06", "O85": "H87 0.97, H86 0.97", "H86": "O85 0.97"}, "hirshfeld_charges_e": {"Si49": 0.44, "O80": -0.31, "F83": -0.13, "H84": 0.13, "O85": -0.15, "H86": 0.15}, "gap_eV": {"r²SCAN+rVV10": 1.84, "HSE06-D3(BJ)": 2.27}, "dipole_e_Å": -0.06}, {"state": "intermediate 1", "is": "a minimum", "energy_eV": -0.28, "lengths_Å": {"Si49–F83": 1.75, "O85–H84": 1.11, "O80–H86": 2.33, "F83–H84": 1.27, "O85–H86": 0.99, "Si49–O80": 1.71}}, {"state": "intermediate 2", "is": "a minimum", "energy_eV": -0.93, "lengths_Å": {"Si49–F83": 1.62, "O85–H84": 0.97, "O80–H86": 1.01, "F83–H84": 2.18, "O85–H86": 1.59, "Si49–O80": 1.95}, "stiff_vibrations_per_cm": [1393, 1623, 2153, 2821, 3677, 3775], "bonded_neighbours_Å": {"Si49": "F83 1.62, F82 1.66, O81 1.65, O80 1.95, Si52 2.38", "O80": "H86 1.01, Si48 1.72, Si49 1.95", "F83": "Si49 1.62", "H84": "O85 0.97", "O85": "H84 0.97, H87 0.97", "H86": "O80 1.01"}, "hirshfeld_charges_e": {"Si49": 0.42, "O80": -0.22, "F83": -0.2, "H84": 0.17, "O85": -0.21, "H86": 0.11}, "gap_eV": {"r²SCAN+rVV10": 1.81, "HSE06-D3(BJ)": 2.26}, "dipole_e_Å": -0.05}, {"state": "saddle 2", "is": "a saddle", "energy_eV": -0.87, "lengths_Å": {"Si49–F83": 1.61, "O85–H84": 0.97, "O80–H86": 1.0, "F83–H84": 2.18, "O85–H86": 1.64, "Si49–O80": 2.27}, "angles_deg": {"H84–F83–Si49": 127, "O80–Si49–F83": 78, "F83–H84–O85": 121, "H86–O85–H84": 98, "O85–H86–O80": 174, "Si49–O80–H86": 100}, "stiff_vibrations_per_cm": [1619, 2154, 3069, 3672, 3786], "bonded_neighbours_Å": {"Si49": "F83 1.61, F82 1.63, O81 1.63, O80 2.27, Si52 2.36", "O80": "H86 1.00, Si48 1.66, Si49 2.27", "F83": "Si49 1.61", "H84": "O85 0.97", "O85": "H84 0.97, H87 0.97", "H86": "O80 1.00"}, "hirshfeld_charges_e": {"Si49": 0.44, "O80": -0.26, "F83": -0.19, "H84": 0.17, "O85": -0.22, "H86": 0.1}, "gap_eV": {"r²SCAN+rVV10": 1.76, "HSE06-D3(BJ)": 2.22}, "dipole_e_Å": -0.06}, {"state": "the path's end", "is": "a minimum", "energy_eV": -0.95, "lengths_Å": {"Si49–F83": 1.6, "O85–H84": 0.97, "O80–H86": 0.99, "F83–H84": 2.1, "O85–H86": 1.7, "Si49–O80": 2.81}, "stiff_vibrations_per_cm": [1596, 2150, 3266, 3697, 3799], "bonded_neighbours_Å": {"Si49": "F82 1.60, F83 1.60, O81 1.62, Si52 2.34", "O80": "H86 0.99, Si48 1.65", "F83": "Si49 1.60", "H84": "O85 0.97", "O85": "H84 0.97, H87 0.97", "H86": "O80 0.99"}, "hirshfeld_charges_e": {"Si49": 0.45, "O80": -0.27, "F83": -0.17, "H84": 0.16, "O85": -0.22, "H86": 0.1}, "gap_eV": {"r²SCAN+rVV10": 1.86, "HSE06-D3(BJ)": 2.29}, "dipole_e_Å": 0.02}, {"state": "the surface after the step", "is": "a minimum", "lengths_Å": {"Si49–F83": 1.61, "O80–H86": 0.96, "Si49–O80": 3.33}, "stiff_vibrations_per_cm": [2163, 3750], "bonded_neighbours_Å": {"Si49": "F82 1.59, F83 1.61, O81 1.61, Si52 2.31", "O80": "H86 0.96, Si48 1.66", "F83": "Si49 1.61", "H86": "O80 0.96"}, "hirshfeld_charges_e": {"Si49": 0.45, "O80": -0.28, "F83": -0.17, "H86": 0.13}, "gap_eV": {"r²SCAN+rVV10": 1.85, "HSE06-D3(BJ)": 2.28}, "band_edges_from_the_vacuum_eV": {"r²SCAN+rVV10": {"highest_filled": -5.47, "lowest_empty": -3.62}, "HSE06-D3(BJ)": {"highest_filled": -5.73, "lowest_empty": -3.45}}, "dipole_e_Å": -0.09}, {"state": "the leaving gas", "is": "a molecule of H₂O", "lengths_Å": {"O85–H84": 0.96}, "stiff_vibrations_per_cm": [1636, 3784, 3887], "bonded_neighbours_Å": {"H84": "O85 0.96", "O85": "H84 0.96, H87 0.96"}, "hirshfeld_charges_e": {"H84": 0.15, "O85": -0.31}, "homo_lumo_gap_eV": {"r²SCAN+rVV10": 7.2, "HSE06-D3(BJ)": 7.96}}]}, "structures": {"about": "Positions in Å of the reacting groups and the atoms that hold them, with the vacuum along +z. The minima and saddles are r²SCAN+rVV10's. The slab is periodic in its plane, so two bonded atoms may be printed a cell apart.", "the path's start": "Si48 1.24 3.80 13.83; Si49 3.52 4.59 15.62; Si52 5.14 2.99 15.01; O80 1.96 4.19 15.31; O81 3.58 5.97 14.83; F82 3.60 4.85 17.18; F83 2.42 8.13 16.33; H84 1.91 7.38 16.63; O85 0.95 6.17 17.09; H86 1.10 5.36 16.57; H87 0.02 6.39 16.99", "saddle 1": "Si48 1.31 3.80 13.85; Si49 3.44 4.86 15.73; Si52 5.01 3.12 15.06; O80 2.03 4.08 15.33; O81 3.26 6.10 14.70; F82 4.54 5.33 16.84; F83 2.29 5.62 17.11; H84 1.25 5.41 17.04; O85 -0.02 5.09 17.07; H86 -0.10 4.23 16.62; H87 -0.62 5.71 16.61", "saddle 2": "Si48 1.26 3.84 13.68; Si49 4.03 4.85 16.05; Si52 5.14 3.01 15.06; O80 2.07 4.51 14.97; O81 3.72 6.23 15.23; F82 5.33 5.28 16.92; F83 3.01 4.65 17.28; H84 1.03 5.53 17.49; O85 0.44 5.62 16.72; H86 1.44 4.98 15.59; H87 0.24 6.56 16.65", "the path's end": "Si48 1.28 3.96 13.55; Si49 4.28 4.66 16.23; Si52 5.30 2.93 15.04; O80 2.19 5.05 14.39; O81 4.09 6.08 15.47; F82 5.28 4.96 17.44; F83 2.93 4.27 17.00; H84 1.16 5.38 17.18; O85 0.65 5.75 16.44; H86 1.70 5.46 15.14; H87 0.41 6.65 16.69"}, "run_times": ["relaxations with the learned potential PET-MAD and D3(BJ) (82 atoms): 80 s on 8 vCPUs (AMD EPYC).", "search for the lowest product with the learned potential PET-MAD and D3(BJ), 2 runs (84 to 87 atoms): 167 to 301 s each on 16 vCPUs (AMD EPYC, Intel Xeon).", "search for the step's paths with the learned potential PET-MAD and D3(BJ) (87 atoms): 5,579 s on 16 vCPUs (AMD EPYC).", "starts for a second search with the learned potential PET-MAD and D3(BJ) (87 atoms): 297 s on 8 vCPUs (AMD EPYC).", "searches for saddles and their ends with a learned potential, and not DFT (87 atoms): 379 s on one shared H100.", "single points on a second search's paths with the learned potential PET-MAD and D3(BJ) (87 atoms): 63 s on 4 vCPUs (AMD EPYC).", "first guesses at the step's saddles with the learned potential PET-MAD and D3(BJ) (84 atoms): 255 s on 16 vCPUs (AMD EPYC).", "relaxations with a learned potential, and not DFT (84 atoms): 47 s on one shared H100.", "checks of the proposed structures with the learned potential PET-MAD and D3(BJ) (84 atoms): 25 s on 8 vCPUs (AMD EPYC).", "search for adsorbed complexes with the learned potential PET-MAD and D3(BJ), 2 runs (87 atoms): 455 to 469 s each on 16 vCPUs (Intel Xeon).", "single points of a molecule or a capped cluster in HSE06-D3(BJ), ωB97M-V, r²SCAN+rVV10, in a triple-zeta basis, in PySCF, 10 runs (2 to 18 atoms): 9 to 179 s each on 8 vCPUs (AMD EPYC).", "CCSD(T) of a molecule or a capped cluster in a triple-zeta basis, with MP2 in a quadruple-zeta one, in PySCF, 4 runs (2 to 13 atoms): 6 to 131 s each on 8 vCPUs (AMD EPYC, Intel Xeon).", "CCSD(T) of a molecule or a capped cluster in a triple-zeta basis, with MP2 in a quadruple-zeta one, in PySCF, 6 runs (15 to 18 atoms): 213 to 548 s each on 16 vCPUs (AMD EPYC, Intel Xeon)."]}